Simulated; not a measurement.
{"formula": "GeBr2F10", "space_group": "P2_1/c", "property": "Seebeck coefficient against doping and temperature", "of": {"carriers": "electrons"}, "method": {"name": "Boltzmann equation at a constant relaxation time, on r²SCAN's bands with spin–orbit coupling and without rVV10", "program": "The DFT code and BoltzTraP2 26.3.1", "known_error": "In our only tests with gaps over 1 eV in r²SCAN, on three oxides and TiCoSb, whose gaps reach 2.2 eV, it fell short of all 14 measured coefficients, typically by a third. Our checks add no k-points between the lines that a note describes, so a value can occasionally be off by several times what they show, above all where many bands cross near an edge, as in a supercell."}, "notes": ["Each mass is that of one parabolic band with as many electrons and the same conductivity or Seebeck coefficient.", "The values without an axis are for grains of all orientations side by side. In so low a symmetry the axes are the conductivity's principal ones, which are found anew at each doping and temperature.", "While one sign of carrier conducts, the coefficient depends on how the relaxation time changes with energy, and not on its length. The second set of values has scattering in proportion to the density of states, which in doped crystals missed measurements by more, nearly always falling short, and sometimes had the wrong sign.", "The highest power factor is sought among the dopings of 10¹⁷ to 10²¹ per cm³ that give the coefficient the carriers' own sign, and leave the Fermi level within 0.5 eV of the gap.", "Doping only moves the Fermi level in the static crystal's bands, which is crude at 10²¹ per cm³. Phonon drag and polarons are left out, and whether the crystal can be so doped or so heated isn't calculated.", "The remaining notes are on the crystal's structure and ground state.", "The gap of a halide in r²SCAN+rVV10 is typically 25 to 35% too narrow, by our tests."], "values": {"net_doping_per_cm3": [1e+18, 1e+19, 1e+20, 1e+21], "seebeck_coefficient_microvolt_per_K": {"300 K": [-602, -404, -212, -66], "600 K": [-688, -489, -293, -115], "900 K": [-735, -536, -339, -149]}, "seebeck_coefficient_with_scattering_by_density_of_states_microvolt_per_K": {"300 K": [-554, -357, -167, -27], "600 K": [-634, -436, -240, -61], "900 K": [-682, -484, -286, -95]}, "seebeck_coefficient_by_axis_microvolt_per_K": {"best conducting": {"300 K": [-605, -408, -216, -64], "600 K": [-686, -488, -291, -105], "900 K": [-727, -528, -330, -137]}, "second": {"300 K": [-591, -393, -199, -77], "600 K": [-705, -507, -311, -134], "900 K": [-754, -555, -358, -168]}, "third": {"300 K": [-611, -414, -222, -56], "600 K": [-671, -473, -277, -105], "900 K": [-723, -524, -328, -142]}}, "conductivity_over_relaxation_time_1e18_per_ohm_m_s": {"300 K": [0.011, 0.11, 1.0, 8.1], "600 K": [0.0086, 0.086, 0.84, 6.7], "900 K": [0.0064, 0.064, 0.63, 5.2]}, "conductivity_over_relaxation_time_by_axis_1e18_per_ohm_m_s": {"best conducting": {"300 K": [0.013, 0.13, 1.2, 10], "600 K": [0.01, 0.1, 1.0, 8.0], "900 K": [0.0075, 0.075, 0.73, 5.9]}, "second": {"300 K": [0.011, 0.11, 1.0, 7.9], "600 K": [0.0079, 0.079, 0.78, 7.0], "900 K": [0.0065, 0.065, 0.64, 5.7]}, "third": {"300 K": [0.0089, 0.089, 0.88, 6.1], "600 K": [0.0076, 0.076, 0.73, 5.2], "900 K": [0.0053, 0.053, 0.52, 4.1]}}, "fermi_level_above_the_conduction_band_bottom_eV": {"300 K": [-0.12, -0.06, 0.01, 0.13], "600 K": [-0.3, -0.18, -0.05, 0.11], "900 K": [-0.5, -0.32, -0.14, 0.06]}, "conductivity_mass_in_electron_masses": {"300 K": [2.6, 2.6, 2.7, 3.5], "600 K": [3.3, 3.3, 3.4, 4.2], "900 K": [4.4, 4.4, 4.5, 5.4]}, "seebeck_mass_in_electron_masses": {"300 K": [2.3, 2.3, 2.3, 2.3], "600 K": [2.2, 2.2, 2.2, 2.1], "900 K": [2.2, 2.2, 2.1, 2.0]}, "highest_power_factor_over_relaxation_time_1e10_W_per_m_K2_s": {"300 K": 5.1, "600 K": 10, "900 K": 12}, "doping_at_that_power_factor_per_cm3": {"300 K": 2e+20, "600 K": 5e+20, "900 K": 6e+20}, "seebeck_coefficient_at_that_power_factor_microvolt_per_K": {"300 K": -157, "600 K": -170, "900 K": -186}, "gap_of_these_bands_eV": 3.56}, "structure": {"cell": {"a": 5.045, "b": 12.551, "c": 6.46, "beta": 115.41}, "sites": [["Ge", "2a", 0, 0, 0], ["Br", "4e", 0.317, 0.1374, 0.6628], ["F", "4e", 0.0104, 0.1823, 0.4226], ["F", "4e", -0.0093, 0.0403, 0.7229], ["F", "4e", 0.2873, 0.5979, 0.5358], ["F", "4e", 0.2692, 0.0951, 0.1425], ["F", "4e", 0.4469, 0.7141, 0.9101]], "relaxed_in": "r²SCAN+rVV10", "starting_structure": "a calculated one from the Materials Project"}, "ground_state": {"method": "r²SCAN+rVV10", "program": "dft", "energy_above_hull_meV_per_atom": 0, "magnetic_order": "none"}, "notes_on_the_results": {"notes": ["The bands have a gap of 3.56 eV, against a gap of 3.57 eV without spin–orbit coupling.", "The sums count the calculated bands' states within 1.2 eV of the band edges, with BoltzTraP2's limit on the Fermi function's argument (fd._FD_XMAX) set to 60. For the second set, our script finds the mean squared velocity at each energy in bins of 0.005 meV, on up to eight randomly shifted k-meshes.", "BoltzTraP2 interpolated the bands from 450 k-points that symmetry leaves distinct, and misses further points near the edges by about 1 meV. The crystal's lattice planes lie up to 12.6 Å apart, so each k-point near a band edge was put on a line of 16 across the zone, at right angles to those planes. As a check, the sums were repeated with lines of half as many, and with a Fourier series that is smoother from one line to the next, each time with other random shifts. That changes the given tables of Seebeck coefficients and conductivities by 5% or less, with a coefficient's size taken as at least 86 μV/K and at most 500."]}, "run_times": {"this_property": ["r²SCAN single point (26 atoms, 24 k-points): 16 s on 4 vCPUs (AMD EPYC).", "r²SCAN single point (26 atoms, 96 k-points): 14 s on 16 vCPUs (AMD EPYC).", "r²SCAN single point with band energies, 3 runs (26 atoms, 24 k-points): from 8 s (bands at 21 k-points) to 14 s (bands at 78 k-points) on 16 vCPUs (AMD EPYC), summing to 30 s.", "r²SCAN+SOC single point with band energies, 3 runs (26 atoms, 24 k-points): from 20 s (bands at 40 k-points) to 74 s (bands at 83 k-points) on 16 vCPUs, summing to 2.0 min.", "r²SCAN+SOC single point with band energies, 2 runs (26 atoms, 24 k-points, bands at 184 k-points): 4.0 to 4.8 min each on 16 vCPUs (Intel Xeon).", "BoltzTraP2, band interpolation and Boltzmann transport, 3 runs (26 atoms, 14 bands): from 18 s (248 irreducible k-points) to 37 s (450 irreducible k-points) on 4 vCPUs (AMD EPYC), summing to 82 s.", "Together these used 3.2 vCPU-hours."]}}